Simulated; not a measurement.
{"formula": "La2TiAu3Ge4", "space_group": "P-4m2", "property": "Bader charges", "method": {"name": "r²SCAN, with Bader's analysis of the density", "program": "our DFT code", "known_error": "In our tests on over 100 crystals, our DFT code's and VASP's mean charges of an element differed by 0.01 e in the median, and by about 0.3 e at most, in perchlorates, where our DFT code's match a calculation with all the electrons."}, "notes": ["Sites are numbered by element in the order of the structure's list, and are given only where an element's atoms differ by 0.05 e or more.", "A Bader charge is not an oxidation state: in a salt it's usually smaller, and in an alloy it also counts how the atoms share the space.", "Our own script averages the atoms' charges, and gives any maximum of the density on a bond between two like atoms of a non-metal or metalloid to those atoms.", "Electrons between the atoms, as in an electride, count as an atom's unless the density has a maximum there.", "The values leave out spin–orbit coupling.", "The remaining notes are on the crystal's structure and ground state.", "r²SCAN can give a metal moments that are too large, or that the real one lacks, and can choose the wrong order."], "caution": "The crystal's structure or ground state is in some doubt; see the notes after the results.", "values": {"mean_charges_e": {"La": 1.61, "Ti": 1.23, "Au": -1.06, "Ge": -0.32}, "charges_of_unlike_sites_e": {"Ge1": 0.06, "Ge2": 0.08, "Ge3": -0.71}, "mean_basin_volumes_Å3": {"La": 22.5, "Ti": 12.8, "Au": 24.4, "Ge": 19.8}}, "structure": {"cell": {"a": 4.376, "c": 10.968}, "sites": [["La", "2g", 0, 0.5, 0.2571], ["Ti", "1a", 0, 0, 0], ["Au", "1b", 0.5, 0.5, 0], ["Au", "2g", 0, 0.5, 0.6322], ["Ge", "1c", 0.5, 0.5, 0.5], ["Ge", "1d", 0, 0, 0.5], ["Ge", "2g", 0, 0.5, 0.865]], "relaxed_in": "r²SCAN", "starting_structure": "a calculated one from the Alexandria database"}, "ground_state": {"method": "r²SCAN", "program": "our DFT code", "energy_above_hull_meV_per_atom": 80, "magnetic_order": "ferromagnetic", "kind_of_order_is_decided_in_this_method": false}, "notes_on_the_results": {"notes": ["The remaining notes are on the crystal's structure and ground state.", "The magnetic order is undecided, since the lowest states are too close to rank with confidence."]}, "run_times": {"this_property": ["Our DFT code, r²SCAN single point with Bader charges (10 atoms, 512 k-points, spin-polarised): 83 s on 16 vCPUs (AMD EPYC)."]}}